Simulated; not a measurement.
{"formula": "La2MgMoO6", "space_group": "P-1", "property": "electric field gradients and quadrupole couplings", "method": {"name": "r²SCAN+U (U = 2.7 eV on Mo)", "program": "dft", "known_error": "In our tests on 74 crystals, none a known magnet or with a U, 83 quadrupole couplings lay typically 10% from the measured ones, but small ones can be far off, and in four salts with nearly degenerate d orbitals Fe's Mössbauer splittings were mostly 1.6 to 3 times too large."}, "notes": ["The gradients are for atoms at rest. Vzz is the tensor's principal value of largest size. A coupling is the size of eQVzz/h, for the isotope's tabulated quadrupole moment Q (Stone, IAEA, INDC(NDS)-0833, 2021). A site's number counts its element's sites in the structure's order.", "The gradients are those of the magnetic state, whose order, uneven filling of the orbitals or slight distortion can give a site a gradient or an asymmetry that the structure's symmetry forbids. Where it makes a site's atoms differ, the largest is given. An NQR line leaves out the hyperfine field of that order, which would split it.", "The remaining notes are on the crystal's structure and ground state.", "The gap in r²SCAN+U may be too narrow, but a U on Mo or W can also open a gap in a crystal that is really a metal.", "r²SCAN+U can choose the wrong magnetic order, or give one to a crystal that really has none."], "caution": "Some of these results are doubtful; see the notes after them.", "values": {"sites": {"La": {"Vzz_1e21_V_per_m2": -12.9, "asymmetry": 0.67, "Vzz_axis": "towards a neighbouring O", "isotope": "139La", "quadrupole_coupling_size_MHz": 64.4, "highest_NQR_line_MHz": 13.1}, "Mg": {"Vzz_1e21_V_per_m2": 0.6, "asymmetry": 0.81, "isotope": "25Mg", "quadrupole_coupling_size_MHz": 2.91, "highest_NQR_line_MHz": 0.793}, "Mo": {"Vzz_1e21_V_per_m2": -10.3, "asymmetry": 0.13, "isotope": "95Mo", "quadrupole_coupling_size_MHz": 5.5, "highest_NQR_line_MHz": 1.64}, "O1": {"Vzz_1e21_V_per_m2": -1.98, "asymmetry": 0.18, "isotope": "17O", "quadrupole_coupling_size_MHz": 1.22, "highest_NQR_line_MHz": 0.365}, "O2": {"Vzz_1e21_V_per_m2": -2.21, "asymmetry": 0.36, "isotope": "17O", "quadrupole_coupling_size_MHz": 1.37, "highest_NQR_line_MHz": 0.4}, "O3": {"Vzz_1e21_V_per_m2": 2.46, "asymmetry": 0.25, "isotope": "17O", "quadrupole_coupling_size_MHz": 1.52, "highest_NQR_line_MHz": 0.452}}}, "structure": {"cell": {"a": 5.607, "b": 5.604, "c": 5.598, "alpha": 90.17, "beta": 118.8, "gamma": 119.79}, "sites": [["La", "2i", 0.4898, 0.7377, 0.2357], ["Mg", "1a", 0, 0, 0], ["Mo", "1g", 0, 0.5, 0.5], ["O", "2i", 0.0138, 0.6993, 0.8088], ["O", "2i", 0.0888, 0.8392, 0.3488], ["O", "2i", 0.4966, 0.3063, 0.1987]], "relaxed_in": "r²SCAN+U (U = 2.7 eV on Mo)", "starting_structure": "a calculated one from the Alexandria database"}, "ground_state": {"method": "r²SCAN+U", "program": "dft", "energy_above_hull_meV_per_atom": 0, "magnetic_order": "antiferromagnetic"}, "notes_on_the_results": {"notes": ["Where the asymmetry is near 1, Vzz's sign and axis say little.", "The remaining notes are on the crystal's structure and ground state.", "Learned potentials relaxed some other structures of this formula and put them higher, and DFT didn't calculate them, so one may still be lower.", "The electrons with a U may settle in several states, and this is the lowest that a search found in this cell."]}, "run_times": {"this_property": ["r²SCAN+U single point with electric field gradients (20 atoms, 196 k-points, spin-polarised): 61 s on 16 vCPUs (AMD EPYC)."]}}